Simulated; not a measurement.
{"property": "adsorption energy", "adsorbate": "Hacac", "adsorbate_name": "acetylacetone (enol)", "adsorbate_formula": "C5H8O2", "surface": "bare tetragonal SrTiO₃(001), SrO-ended", "series": ["Adsorption of Hacac on bare TiO₂ and SrTiO₃, changing the form and face"], "definition": "The energy of the slab with one adsorbate, less those of the relaxed clean slab and the free adsorbate, so that a negative one means binding. It has no zero-point, thermal or spin–orbit term.", "method": "Plane-wave PAW DFT, with a dipole correction and Gaussian smearing of 0.01 eV, extrapolated to none. r²SCAN+rVV10 relaxed the slabs at a cutoff of 570 eV with a shifted 2×2 mesh. rev-vdW-DF2, RPBE-D3, HSE06-D3 and ωB97M-V are self-consistent single points on those structures, at 510 eV (570 for ωB97M-V). D3 is the dftd3 library's, with zero damping for RPBE and Becke–Johnson damping for HSE06. The free adsorbate is in a box, at Γ, relaxed from a conformer that the learned potential OrbMol chose. The DFT code's cutoffs are the middle of a smooth edge, and its single points have its search for lower electronic states. The slab's runs have no spin, and that with the adsorbate was tested for a magnetic state.", "slab": "The slab was cut from the bulk crystal, with 5 planes, of which the lowest 2 are held. Its back is bare and relaxed. Its cell has 24 Sr, 56 O and 16 Ti, and one adsorbate on one side, which is 0.83 per nm².", "search": "The learned potential PET-MAD with D3 and another learned potential proposed poses from 240 starts and 48 further moves. DFT took a few steps in 12 trials, and went on to relax 3. The search was for the whole molecule, and didn't look for its reactions, whose products may lie much lower. Starts were put in contact, so a barrier may lie between the gas and a structure here.", "known_errors": "Against 25 measured energies of small molecules on bare MgO, TiO₂ and ZnO, r²SCAN+rVV10 passed our check. It missed them by 0.12 eV on average (20% of their mean), always binding too strongly, and changes between like cases by 0.08 eV (23%). The other methods' errors in the energies were 9% in rev-vdW-DF2, 17% in RPBE-D3, 24% in HSE06-D3 and 19% in ωB97M-V. In 76 adsorptions of molecules on silicon and, less often, its oxide and nitride, mostly weak ones, the mean differences from our values corrected to CCSD(T) were 8% (0.05 eV) for r²SCAN+rVV10, 10% for rev-vdW-DF2, 12% for ωB97M-V, 15% for RPBE-D3 and 17% for HSE06-D3. In 70 random cases, two searches that were at least as thorough as this one differed by over 0.05 eV in five (by up to 1.2 eV, or about 50%), and in a sixth only one of them found a minimum with the molecule whole. So a lower structure is missed in a few per cent or more. In 25 cases, 1.3 to 2 times the area moved the energy by 0.02 eV on average (1%), and 0.19 at most. In 27 cases on nine crystalline faces, a slab half as thick again moved it by 0.01 eV on average (1%) and 0.08 at most, but on rutile TiO₂(110) the thickness moved it by up to 0.3 eV (12%).", "notes": ["This slab is the plain cut of the crystal's low-temperature form, and leaves out any reconstruction of the real face."], "adsorption_energy_eV": {"r²SCAN+rVV10": -1.91, "rev-vdW-DF2": -1.65, "RPBE-D3": -1.59, "HSE06-D3": -2.16, "ωB97M-V": -2.12}, "agreement": "The 5 functionals agree on the sign. They span 0.57 eV, or 30% of r²SCAN+rVV10's value.", "lower_product_from_another_start": {"about": "So in r²SCAN+rVV10 the whole adsorbate is at best metastable. The barrier to this wasn't calculated and may be high, and other products may lie lower.", "binding": "It is split into C5H7O2 (bonded to the surface's Sr) and H (bonded to the surface's O). Within the adsorbate 1 O–H bond opened.", "energy_from_the_same_zero_eV": {"r²SCAN+rVV10": -2.52, "rev-vdW-DF2": -2.22, "RPBE-D3": -2.27, "HSE06-D3": -2.61, "ωB97M-V": -2.63}}, "in_r²SCAN+rVV10": {"geometry": {"about": "A bond here is a distance within 0.4 Å of the sum of two covalent radii, or 0.3 Å with H.", "binding": "2 of its O are each bonded to 1 Sr of the surface; 1 of its C is bonded to 1 O of the surface; 2 of its C are each bonded to 1 Sr of the surface. Within the slab 1 Ti–O bond opened.", "bonds_to_the_surface": {"adsorbate O (which had bonds to 1 C) to surface Sr (which had bonds to 8 O)": {"ang": [2.46], "bond_index_ICOBI": [0.12]}, "adsorbate C (which had bonds to 2 C and 1 O) to surface O (which had bonds to 4 Sr and 1 Ti)": {"ang": [1.4], "bond_index_ICOBI": [1.0]}, "adsorbate O (which had bonds to 1 C and 1 H) to surface Sr (which had bonds to 8 O)": {"ang": [2.6], "bond_index_ICOBI": [0.1]}, "adsorbate C (which had bonds to 2 C and 1 H) to surface Sr (which had bonds to 8 O)": {"ang": [3.02], "bond_index_ICOBI": [0.06]}, "adsorbate C (which had bonds to 1 C and 3 H) to surface Sr (which had bonds to 8 O)": {"ang": [3.05], "bond_index_ICOBI": [0.03]}}, "height_of_its_lowest_C_over_the_outermost_O_and_Sr_ang": 1.8, "its_most_changed_bonds_free_and_adsorbed_ang": {"C–O": [[1.312, 1.454], [1.254, 1.306]], "C–C": [[1.376, 1.512], [1.426, 1.369], [1.486, 1.536], [1.501, 1.504]], "O–H": [[1.036, 1.002]]}, "largest_move_in_the_slab_but_for_H_ang": {"O": 0.57}, "shortest_distance_to_its_periodic_images_ang": 6.17}, "parts_of_the_energy_eV": {"straining_the_slab": 1.14, "straining_the_adsorbate": 2.48, "between_its_periodic_images_without_the_slab": -0.01, "joining_the_two_in_those_shapes": -5.52}, "rVV10's_term_within_the_whole_eV": -0.42, "bader_charges_e": {"net_on_the_adsorbate's_atoms": -0.38, "at_its_closest_bonds_before_and_after": {"adsorbate O (which had bonds to 1 C)": [-1.2, -1.29], "adsorbate C (which had bonds to 2 C and 1 O)": [0.68, 1.03], "surface O (which had bonds to 4 Sr and 1 Ti)": [-1.39, -1.31], "adsorbate O (which had bonds to 1 C and 1 H)": [-1.2, -1.21]}}, "dipole_of_the_free_adsorbate_debye": 3.12, "shift_of_the_vacuum_level_on_adsorption_eV": 1.0, "structure": {"about": "In Å, from the slab's nearest atom, with z along the outward normal.", "cell_ang": [[11.005, 0.0, 0.0], [0.0, 11.005, 0.0], [0.0, 0.0, 29.0]], "adsorbate": ["C -2.83 -2.27 2.98", "C -2.25 -1.06 2.30", "O -3.10 -0.12 2.00", "C -0.91 -0.99 2.01", "C -0.26 0.21 1.36", "C 1.04 0.56 2.10", "O -1.10 1.39 1.48", "H -3.38 -1.96 3.87", "H -2.06 -3.00 3.27", "H -3.53 -2.75 2.29", "H -0.24 -1.74 2.42", "H 0.84 0.79 3.14", "H 1.74 -0.29 2.09", "H 1.52 1.44 1.65", "H -1.98 1.06 1.81"], "nearest_atoms_of_the_slab": ["O 0.00 0.00 0.00", "Sr -3.26 0.14 -0.44", "Sr -0.39 2.95 -0.48", "O 2.40 2.96 -0.40", "O -3.26 -2.69 -0.41", "Sr 2.45 0.13 -0.57", "Sr -0.37 -2.60 -0.48", "O -3.28 3.02 -0.40", "O 2.40 -2.62 -0.40", "O -1.78 1.46 -2.12", "Sr -5.89 -2.62 -0.58", "O -5.92 0.16 -0.42", "Ti -0.39 0.16 -2.44", "Sr -3.18 -5.34 -0.56"]}}, "orbital_levels_from_the_vacuum_eV": {"about": "A thin slab's edges differ from a thick crystal's, and may be those of either face. An empty level within 1.2 eV of the vacuum is left out.", "r²SCAN+rVV10": {"clean_slab_over_the_whole_zone": {"highest_filled": -4.12, "lowest_empty": -1.72}, "free_adsorbate": {"highest_filled": -6.14, "lowest_empty": -2.11}, "clean_slab_on_the_mesh": {"highest_filled": -4.13, "lowest_empty": -1.39}, "with_the_adsorbate_on_the_mesh": {"highest_filled": -4.8, "lowest_empty": -2.38, "shares_of_those_on_the_adsorbate": [0.83, 0.0]}}, "HSE06": {"clean_slab_over_the_whole_zone": {"highest_filled": -4.76, "lowest_empty": -1.23}, "free_adsorbate": {"highest_filled": -6.67, "lowest_empty": -1.78}, "with_the_adsorbate_on_the_mesh": {"highest_filled": -5.3, "lowest_empty": -1.91, "shares_of_those_on_the_adsorbate": [0.86, 0.0]}}}, "runs_below": "They are those on the slab with its adsorbate, and any that ran out of memory. The references' had like inputs, and are left out with their warnings. The first steps were stopped after six on purpose, which the DFT code can call a failure.", "run_times": ["relaxations with a learned potential, and not DFT (111 atoms): 39 s on one shared H100.", "search for poses with the learned potential PET-MAD-S 1.6.0 and D3 (111 atoms): 1,819 s on 16 vCPUs (AMD EPYC).", "r²SCAN+rVV10 first steps from several poses in the DFT code, 4 runs (111 atoms): 451 to 1,461 s each on 8 vCPUs (AMD EPYC, Intel Xeon).", "r²SCAN+rVV10 relaxation, 3 runs (111 atoms): 587 to 972 s each on 8 vCPUs (Intel Xeon).", "r²SCAN+rVV10 single point, 2 runs (111 atoms): 469 to 596 s each on 16 vCPUs (AMD EPYC, Intel Xeon).", "rev-vdW-DF2 and RPBE single points, 2 runs (111 atoms): 187 to 273 s each on 8 vCPUs (Intel Xeon).", "run in the DFT code that needed more memory, 4 runs: 1,243 to 2,189 s each on 8 vCPUs (AMD EPYC, Intel Xeon).", "HSE06 single point, 2 runs (111 atoms): 838 to 1,858 s each on 16 vCPUs (AMD EPYC, Intel Xeon).", "run in the DFT code that needed more memory: 7,136 s on 16 vCPUs (Intel Xeon).", "ωB97M-V single point (111 atoms): 3,790 s on 32 vCPUs (Intel Xeon).", "ωB97M-V single point (111 atoms): 4,077 s on 16 vCPUs (AMD EPYC)."]}